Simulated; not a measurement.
{"formula": "Bi2Se3", "space_group": "R-3m", "property": "relaxed structure and ground state", "method": {"name": "vdW-DF3-opt2", "program": "VASP 6.6.1", "in_general": "The crystal is relaxed with density functional theory in VASP, a plane-wave PAW code, using vdW-DF3-opt2, a nonlocal van der Waals functional, with spin. DFT starts from a learned potential's guess (PET-MAD or PET-OMat) where that lies near the starting structure, and from the starting structure too where the guess goes far. A few collinear magnetic orders are tried wherever a moment survives, and the relaxation keeps the starting symmetry unless such an order lowers it. All this is at 0 K, for perfectly ordered crystals, without zero-point energy, spin–orbit coupling or a Hubbard U. VASP gives the energies, forces and stresses, and our own optimiser moves the atoms and the cell, with the stress corrected for the finite cutoff.", "caveats": ["Spin–orbit coupling, which is left out, may narrow or close this gap. In our tests on 266 insulators with bismuth, pooled over methods from PBE and r²SCAN to hybrids and G₀W₀, it took 0.45 eV off the gap in the median, and up to 1.7."]}, "values": {"volume_Å3_per_atom": 28.74, "density_g_per_cm3": 7.57, "formation_energy_eV_per_atom": -0.381, "band_gap_eV": 0.13, "least_direct_gap_eV": 0.13, "magnetic_order": "none"}, "structure": {"cell": {"a": 4.167, "c": 28.677}, "sites": [["Bi", "6c", 0, 0, 0.4007], ["Se", "3a", 0, 0, 0], ["Se", "6c", 0, 0, 0.2109]], "relaxed_in": "vdW-DF3-opt2", "starting_structure": "a measured one from the Crystallography Open Database", "before_relaxation": {"space_group": "R-3m", "cell": {"a": 4.143, "c": 28.636}, "sites": [["Bi", "6c", 0, 0, 0.4008], ["Se", "3a", 0, 0, 0], ["Se", "6c", 0, 0, 0.2117]]}}, "measured": ["Measured at an unlisted temperature: a = 4.143 Å and c = 28.636 Å (Nakajima, Journal of Physics and Chemistry of Solids, 1963; COD 9011965). The relaxed volume is 1.3% larger. In the measured cell, the relaxed fractional coordinates put every atom within 0.03 Å of its measured place."], "notes_on_the_results": {"notes": ["Relaxed Bi₂Se₃: space group R-3m, 5 atoms in the primitive cell, 28.74 Å³ per atom, 7.57 g/cm³", "Neighbours: Bi has 6 Se (3 at 2.88 and 3 at 3.09 Å) [BiSe₆ octahedron, angles 85 to 93°]. Se1 has 6 Bi at 3.09 Å. Se2 has 3 Bi at 2.88 Å.", "The strongest bonds, judged by their lengths, form layers, and the shortest contact between those is Se–Se at 3.49 Å.", "Formation energy: −0.381 eV per atom, from rhombohedral Bi (space group R-3m) and trigonal Se (space group P3_121).", "Magnetism: no moments survive from a start with parallel spins.", "Band gap (vdW-DF3-opt2): 0.13 eV, direct, at Γ. Spin–orbit coupling, which is left out, may narrow or close this gap. In our tests on 266 insulators with bismuth, pooled over methods from PBE and r²SCAN to hybrids and G₀W₀, it took 0.45 eV off the gap in the median, and up to 1.7."]}, "run_times": {"this_calculation": ["VASP, vdW-DF3-opt2 single point (5 atoms, 49 k-points, spin-polarised, light settings): 17 s on 16 vCPUs (AMD EPYC).", "The learned potential PET-OMat, finite-difference Hessian to precondition DFT's relaxation, 2 runs (5 atoms): 11 to 14 s each on 4 vCPUs (Intel Xeon).", "VASP, vdW-DF3-opt2 relaxation, 2 runs (5 atoms): 83 s (196 k-points, 3 steps) and 94 s (100 k-points, 6 steps) on 16 vCPUs (AMD EPYC).", "VASP, vdW-DF3-opt2 single point with band energies (5 atoms, 196 k-points, bands at 121 k-points): 72 s on 16 vCPUs (AMD EPYC).", "Together these used 73 vCPU-minutes."]}}